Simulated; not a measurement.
{"formula": "YInGaSn", "space_group": "Pmmm", "property": "electric field gradients and quadrupole couplings", "method": {"name": "r²SCAN", "program": "dft", "known_error": "In our tests on 74 crystals, 83 quadrupole couplings of various elements lay typically 10% from the measured ones, and within 25% four times in five, though small ones can be far off."}, "notes": ["The gradients are for atoms at rest. Vzz is the tensor's principal value of largest size. A coupling is the size of eQVzz/h, for the isotope's tabulated quadrupole moment Q (Stone, IAEA, INDC(NDS)-0833, 2021).", "Spin–orbit coupling is left out, which can move the gradients at and beside In and Sn. In our tests it moved some heavy elements' by next to nothing, and Bi's in Bi₂Se₃ by over half.", "The remaining notes are on the crystal's structure and ground state.", "r²SCAN puts grey tin, the reference for Sn, about 0.1 eV per atom too far below white tin, the metal (against the real difference in Mehl et al., arXiv:2010.07168). So a metal's formation energy can be about 0.1 eV too high for each Sn atom, as our fit to measured intermetallics also finds, with a wide scatter. That changes its energy above the hull only where elemental Sn is a competing phase."], "caution": "Some of these results are doubtful; see the notes after them.", "structure": {"cell": {"a": 4.37, "b": 4.473, "c": 4.766}, "sites": [["Y", "1a", 0, 0, 0], ["In", "1g", 0, 0.5, 0.5], ["Ga", "1f", 0.5, 0.5, 0], ["Sn", "1d", 0.5, 0, 0.5]], "relaxed_in": "r²SCAN", "starting_structure": "a calculated one from the Alexandria database"}, "values": {"sites": {"Y": {"Vzz_1e21_V_per_m2": 1.57, "asymmetry": 0.23}, "In": {"Vzz_1e21_V_per_m2": 8.71, "asymmetry": 0.38, "isotope": "115In", "quadrupole_coupling_size_MHz": 163, "highest_NQR_line_MHz": 26.8}, "Ga": {"Vzz_1e21_V_per_m2": 7.57, "asymmetry": 0.43, "Vzz_axis": "along c", "isotope": "69Ga", "quadrupole_coupling_size_MHz": 31.3, "highest_NQR_line_MHz": 16.1}, "Sn": {"Vzz_1e21_V_per_m2": 14.9, "asymmetry": 0.02}}}, "ground_state": {"method": "r²SCAN", "program": "dft", "energy_above_hull_meV_per_atom": 59, "magnetic_order": "none"}, "notes_on_the_results": {"notes": ["By Löwdin's projections, Ga's p orbital along the axis of Vzz holds 0.53 electrons, and the two across it 0.73 each on average. These counts move charge from anions to cations, so they compare only between sites with like neighbours, and to about 0.03 electron. In our tests an imbalance of under 0.2 electron followed the gradient poorly.", "At Y, In and Sn, a coarser mesh of k-points may change the gradient by up to a quarter, or by 0.04 × 10²¹ V/m² where it is small."]}, "run_times": {"this_property": ["r²SCAN single point with electric field gradients, 2 runs (4 atoms): 13 s (4,056 k-points) and 27 s (10,944 k-points) on 16 vCPUs (AMD EPYC).", "r²SCAN single point (4 atoms, 2,200 k-points): 24 s on 4 vCPUs (AMD EPYC).", "Together these used 12 vCPU-minutes."]}}